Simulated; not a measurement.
{"formula": "NaFe4Sb12", "space_group": "Im-3", "property": "orbital make-up of the electronic states", "method": {"name": "r²SCAN, with Löwdin's projections of the states", "program": "our DFT code", "known_error": "In our tests on 61 crystals, our DFT code and VASP agreed within 0.05 eV on a centre and 1 point on a share nine times in ten, but another choice of orbitals often changes a share by 10 to 60% of itself, and typically moves a centre by 0.1 eV, or by 0.3 for an early metal's d and 0.7 for a metal's p."}, "notes": ["Our DFT code projects the states on free atoms' orbitals, made orthogonal by Löwdin's method, and our own script averages over energy, so counts and shares are approximate.", "A shell's centre is the mean energy of the middle 80% of its filled states, over all its element's atoms, and its marks are the means around their 10% and 90% points. Its count includes its share of the bonds, so a formally empty shell has one too.", "Energies are from the Fermi level, and states are counted down to −12 eV, or −17 for Sb 5s and Sb 5p. A shell may have gaps between its marks, so its centre is a mean and needn't be a level. Weight in a distant band can pull a mark far out, and the centre too.", "Densities of states are of both spins, and are converged to about 5%, except beside narrow peaks and in dips. Those at the Fermi level are averaged over about 0.1 eV, so beside a steep edge they take in its tail.", "The rest of the states lies in shells that aren't named, such as most elements' outer s, or in no orbital, as between the atoms. Most metals' empty p shells aren't projected on, so their neighbours' counts and shares take in part of that weight.", "These states are calculated without spin–orbit coupling, which would split Sb 5p.", "The remaining notes are on the crystal's structure and ground state.", "r²SCAN puts the magnetic metals Cr, Fe and Co too low in energy beside many of their compounds, so one that has been made can seem unstable, most of all where that element is among its competing phases.", "r²SCAN can give a metal moments that are too large, or that the real one lacks, and can choose the wrong order."], "structure": {"cell": {"a": 9.22}, "sites": [["Na", "2a", 0, 0, 0], ["Fe", "8c", 0.25, 0.25, 0.25], ["Sb", "24g", 0, 0.1587, 0.3376]], "relaxed_in": "r²SCAN", "starting_structure": "a calculated one from the Materials Project"}, "values": {"filled_shells": {"Fe 3d": {"electrons_per_atom": 7.0, "centre_eV": -1.91, "lower_mark_eV": -3.6, "upper_mark_eV": -0.5}, "Sb 5s": {"electrons_per_atom": 1.7, "centre_eV": -9.32, "lower_mark_eV": -11.6, "upper_mark_eV": -5.0}, "Sb 5p": {"electrons_per_atom": 3.4, "centre_eV": -3.08, "lower_mark_eV": -7.1, "upper_mark_eV": -0.9}}, "states_at_the_fermi_level_per_eV_per_atom": 0.35, "mean_states_per_eV_per_atom_in_ranges_from_the_fermi_level": {"−1.5 to 0 eV": 0.74, "−0.3 to 0 eV": 0.46, "0 to 0.3 eV": 0.25, "0 to 1.5 eV": 0.44}, "shares_at_the_fermi_level_percent": {"Fe 3d": 48, "Sb 5p": 40, "Sb 5s": 5, "the rest": 7}, "states_at_the_fermi_level_per_eV_per_atom_of_its_element": {"Fe 3d": 0.72, "Sb 5s": 0.026, "Sb 5p": 0.2}}, "ground_state": {"method": "r²SCAN", "program": "our DFT code", "energy_above_hull_meV_per_atom": 37, "magnetic_order": "antiferromagnetic"}, "notes_on_the_results": {"notes": ["Within 1.5 eV of the Fermi level the density of states, per eV and atom and averaged over about 0.1 eV, is highest (1.50) at the lower end of that range. Within 1.5 eV of the Fermi level it is lowest (0.21) at +0.20 eV."]}, "run_times": {"this_property": ["Our DFT code, r²SCAN single point with density of states (34 atoms, 4×4×4 k-mesh, 7×7×7 k-mesh for the density of states, spin-polarised): 1.7 min on 16 vCPUs (AMD EPYC)."]}}